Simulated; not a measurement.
{"formula": "Li2Cr2O7·2H2O", "space_group": "C2/c", "property": "Bader charges", "method": {"name": "r²SCAN, with Bader's analysis of the density", "program": "our DFT code", "known_error": "In our tests on over 100 crystals, our DFT code's and VASP's mean charges of an element differed by 0.01 e in the median, and by about 0.3 e at most, in perchlorates, where our DFT code's match a calculation with all the electrons."}, "notes": ["Sites are numbered by element in the order of the structure's list, and are given only where an element's atoms differ by 0.05 e or more.", "A Bader charge is not an oxidation state: in a salt it's usually smaller, and in an alloy it also counts how the atoms share the space.", "Our own script averages the atoms' charges, and gives any maximum of the density on a bond between two like atoms of a non-metal or metalloid to those atoms.", "The remaining notes are on the crystal's structure and ground state.", "In a chromate or an alkali metal's vanadate, the gap in r²SCAN can be too wide, as four were by 15 to 23% in our tests."], "caution": "The crystal's structure or ground state is in some doubt; see the notes after the results.", "values": {"mean_charges_e": {"Li": 0.92, "Cr": 2.19, "O": -0.97, "H": 0.62}, "charges_of_unlike_sites_e": {"O1": -1.07, "O2": -0.82, "O3": -1.27, "O4": -0.88, "O5": -0.85}, "mean_basin_volumes_Å3": {"Li": 3.2, "Cr": 7.3, "O": 16.9, "H": 1.9}}, "structure": {"cell": {"a": 7.443, "b": 7.714, "c": 12.672, "beta": 95.91}, "sites": [["Li", "4c", 0.25, 0.25, 0], ["Li", "4e", 0, 0.7333, 0.25], ["Cr", "8f", 0.1283, 0.366, 0.3602], ["O", "4e", 0, 0.4645, 0.25], ["O", "8f", 0.0053, 0.298, 0.0584], ["O", "8f", 0.1027, 0.1164, 0.8697], ["O", "8f", 0.2456, 0.208, 0.3192], ["O", "8f", 0.2388, 0.0125, 0.0861], ["H", "8f", 0.0025, 0.0671, 0.6013], ["H", "8f", 0.1706, 0.0143, 0.8513]], "relaxed_in": "r²SCAN", "starting_structure": "a calculated one from the Materials Project"}, "ground_state": {"method": "r²SCAN", "program": "our DFT code", "energy_above_hull_meV_per_atom": 0, "magnetic_order": "none"}, "notes_on_the_results": {"notes": ["The remaining notes are on the crystal's structure and ground state.", "Learned potentials relaxed some other structures of this formula and put them higher, and DFT didn't calculate them, so one may still be lower."]}, "run_times": {"this_property": ["Our DFT code, r²SCAN single point with Bader charges (34 atoms, 120 k-points): 40 s on 16 vCPUs (AMD EPYC)."]}}